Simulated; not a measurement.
{"material": "amorphous SiO₂/largely crystalline HfO₂ with an oxide layer of 50% Mg and 50% Sr, at 10.9×10¹⁴ cations/cm²", "family": "thinner and thicker dipole layers between amorphous silica and largely crystalline hafnia", "design": {"dopant": "Mg", "codopant": "Sr", "share": 50, "cations": 12}, "added_cations_1e14_per_cm2": {"Mg": 5.44, "Sr": 5.44}, "method": "Learned potentials made this structure. NEP89 quenched the two films, and PET-MAD relaxed them, and then, with every mass set to 25 u, melted the middle of the stack at 5000 K, held it at 3200 K for 4.5 ps, cooled it to 1400 K in 9 ps and then to 100 K, and relaxed it. r²SCAN at 500 eV (PAW, Γ point, dipole correction) then relaxed it for up to 12 steps, towards 0.12 eV/Å. Atoms tagged 0 stayed where the potentials put them, and those tagged 2 moved as one body. The undoped stacks' and crystalline oxides' values were calculated beforehand in the DFT code, with the same PAW files. A threshold shift is the vacuum step of a blank, which is the same stack with a layer of HfO₂, less this stack's. The blank's layer has as many cations as this one. What HSE06 adds to the blank is taken from a blank with eight. No cell was tested for whether bonds still join the silica to the hafnia.", "check_against_measurements": "At this dose the method failed its check. With La, Al and Y, mean shifts from the blank were 0.37 V off, where predicting no shift gives 0.29, though the three came out in the measured order. From the stack with no layer, which wasn't the check's zero, they were 0.20 V off. The measured values were interpolated or scaled from other doses, and the other elements and quantities are unchecked at this one. Measured with Mg alone, in other stacks: −0.2 V (Ritzenthaler et al., ICICDT 2015) and −0.5 V (Sato et al., VLSI Symposium 2008), both at unknown doses. Measured with Sr alone, in other stacks: the most negative of five caps of unknown dose (Kirsch et al., Applied Physics Letters, 2008), whose shifts were 0.25 to 0.6 V in size (Sivasubramani et al., VLSI Symposium 2007).", "limits": "There is no silicon channel, gate metal or fixed charge, and the layer was put at the interface by hand. The potentials have no explicit long-range electrostatics. PET-MAD's energies favour large dipoles more than r²SCAN's do, so it probably exaggerates differences between layers. The slab's free faces can set its gap. The melt's height is fixed by an assumed volume for each oxide, which the added thickness mostly repeats.", "note": "This is one small glass. Its step scatters from glass to glass by 0.6 to 1.2 V, depending on the layer, so only the mean of many is a prediction. A state's shares are as the DFT code divides it among the atoms, and another division would give other shares.", "zero_of_the_shifts": "The blank only adds HfO₂ to HfO₂, which should shift nothing, yet its vacuum step lies 0.41 ± 0.05 V from that of the stack with no layer, for an unknown cause. So the zero of these shifts is unsure by about that much, and those from the blank were mostly more negative than the measured ones.", "threshold_shift_of_all_cells_V": {"mean": -1.234, "standard_error": 0.091, "cells": 128, "mean_from_the_stack_with_no_layer": -0.824}, "r2SCAN": {"vacuum_step_hafnia_less_silica_eV": -0.909, "slab_gap_eV": 3.718, "highest_filled_state_shares": {"O": 0.94, "Si": 0.02, "Hf": 0.02, "Mg": 0.01, "Sr": 0.01}, "lowest_empty_state_shares": {"O": 0.59, "Si": 0.3, "Hf": 0.01, "Mg": 0.03, "Sr": 0.07}, "threshold_shift_V": -0.922, "largest_force_left_eV_per_angstrom": 0.124, "dopants": {"Mg": {"effective_coordination_number": 4.23, "oxygen_bond_angstrom": 2.0, "share_of_its_oxygens_on_Si": 0.52, "share_of_its_oxygens_on_Hf": 0.48}, "Sr": {"effective_coordination_number": 5.6, "oxygen_bond_angstrom": 2.558, "share_of_its_oxygens_on_Si": 0.55, "share_of_its_oxygens_on_Hf": 0.48}}, "Si_O_Si_bridges": 41, "oxygens_on_one_Si": 14, "O_O_bonds": 0}, "structure_from_the_learned_potentials": {"cell_angstrom": [10.5, 10.5, 30.0], "elements": "O Si O Si O O O Si Si Si Si O O O O O O O Si O O O O O O O O Si Si O O O Si Si Si Si O O O O O Si O Si Si O O Si O O O Si Si Si O O Si O O O O O O O O O O Si Si O O Si O O O Hf Hf O O O O Hf Hf O O Hf O O O Hf Hf O Hf O O O O O O Hf Hf Hf O Hf Hf O O O O O O O O O Hf Hf Hf O O O O Hf Hf O O O Hf O O Hf O Hf Hf O Hf O O O O Hf O O O O O Mg Sr O Sr O Mg Sr O Mg Sr Mg Sr O Mg O O O O O O O Mg Sr", "tags": "000111001000100001110011001000101100001100001110000111111100111110111110122111221122221221111121112222111211111111122221222222111121212122122222111111111111111111111111", "positions_angstrom": [[5.39, 8.342, 6.014], [2.246, 3.444, 6.098], [2.34, 6.485, 8.082], [2.114, 8.781, 11.776], [6.778, 5.658, 11.013], [5.603, 9.908, 12.814], [1.194, 2.421, 5.38], [0.856, 8.887, 6.596], [7.472, 4.407, 10.226], [4.861, 2.137, 6.712], [2.404, 6.354, 6.453], [0.125, 1.775, 7.706], [2.039, 0.209, 17.088], [1.341, 10.381, 6.159], [5.27, 7.155, 8.33], [6.27, 3.005, 6.724], [5.158, 4.375, 8.573], [3.669, 3.528, 10.489], [1.369, 1.366, 11.542], [5.953, 7.305, 12.836], [3.773, 2.955, 5.806], [7.704, 4.504, 8.608], [0.056, 1.387, 12.426], [3.602, 4.757, 12.914], [3.962, 6.274, 6.084], [1.108, 8.76, 8.194], [2.37, 8.095, 10.34], [6.443, 4.4, 7.577], [5.823, 9.786, 6.628], [7.312, 9.922, 6.039], [7.524, 0.148, 10.552], [1.628, 7.661, 5.858], [7.241, 6.338, 12.442], [6.627, 1.948, 14.966], [0.986, 2.712, 8.686], [5.941, 8.342, 9.185], [6.418, 5.698, 6.585], [5.719, 9.681, 8.256], [0.722, 8.229, 12.435], [1.895, 10.081, 14.59], [4.353, 1.982, 8.264], [0.433, 1.247, 6.202], [5.031, 0.62, 6.154], [8.786, 10.09, 6.592], [1.485, 9.553, 16.115], [5.148, 8.454, 10.584], [3.476, 8.339, 12.642], [1.553, 7.498, 9.096], [9.752, 8.802, 6.329], [9.444, 0.815, 5.74], [1.853, 4.984, 5.763], [2.785, 3.93, 11.815], [0.078, 5.024, 10.439], [5.105, 8.538, 12.181], [9.632, 9.1, 10.595], [2.411, 2.404, 12.347], [9.598, 8.528, 12.13], [2.159, 10.41, 11.672], [0.121, 3.906, 9.333], [8.699, 10.322, 8.207], [7.538, 8.228, 9.392], [6.356, 3.128, 10.351], [5.224, 2.553, 14.378], [0.374, 6.511, 9.83], [1.412, 1.798, 9.979], [2.088, 3.343, 7.697], [1.287, 4.654, 11.525], [8.359, 9.655, 9.664], [4.862, 3.098, 9.475], [9.018, 4.588, 10.986], [7.56, 1.554, 13.687], [5.295, 6.881, 6.728], [0.409, 3.016, 18.449], [7.756, 0.568, 24.616], [7.428, 9.318, 22.802], [4.804, 5.844, 20.552], [9.477, 3.094, 16.826], [0.416, 7.6, 21.077], [10.196, 0.573, 24.565], [4.899, 9.324, 22.606], [3.245, 9.404, 19.016], [2.076, 4.106, 19.129], [1.065, 4.068, 23.091], [2.505, 4.067, 24.617], [4.946, 7.573, 24.564], [8.901, 5.818, 24.191], [8.194, 4.626, 17.64], [7.756, 4.068, 24.62], [2.178, 2.318, 22.803], [10.006, 2.323, 20.308], [6.911, 7.695, 18.713], [3.593, 0.606, 20.784], [7.282, 3.913, 19.251], [6.081, 0.53, 21.027], [2.506, 0.567, 24.617], [0.876, 5.916, 18.996], [7.564, 7.395, 16.824], [0.778, 0.577, 20.462], [7.428, 2.32, 22.804], [3.65, 5.818, 24.192], [3.651, 9.317, 24.191], [6.315, 4.07, 23.092], [8.598, 6.752, 19.56], [10.045, 5.82, 20.506], [7.366, 0.575, 19.482], [2.178, 9.318, 22.803], [8.456, 9.34, 18.965], [6.038, 7.61, 20.841], [8.821, 4.034, 20.526], [0.855, 3.98, 20.893], [3.122, 5.506, 18.056], [3.541, 4.246, 20.582], [3.113, 2.378, 18.938], [10.41, 9.18, 15.932], [4.527, 2.342, 20.478], [1.064, 0.568, 23.092], [8.902, 2.319, 24.193], [10.196, 4.074, 24.561], [10.15, 2.325, 22.607], [8.839, 0.654, 20.797], [7.756, 7.568, 24.616], [1.066, 7.568, 23.089], [8.901, 9.318, 24.192], [2.505, 7.567, 24.615], [10.15, 9.327, 22.605], [10.149, 5.827, 22.606], [4.599, 9.369, 20.499], [0.738, 8.641, 18.754], [4.853, 7.633, 17.906], [2.498, 7.556, 18.625], [2.178, 5.817, 22.802], [10.129, 9.334, 20.258], [6.315, 7.568, 23.091], [6.028, 2.269, 19.075], [6.315, 0.568, 23.09], [6.062, 4.091, 21.002], [7.428, 5.817, 22.805], [10.197, 7.573, 24.562], [5.979, 9.638, 18.92], [3.651, 2.317, 24.193], [4.9, 2.324, 22.608], [4.946, 4.072, 24.564], [4.946, 0.57, 24.563], [4.899, 5.827, 22.607], [7.473, 3.143, 15.705], [5.345, 4.403, 13.911], [3.243, 6.623, 14.634], [8.545, 2.122, 18.678], [9.935, 6.834, 17.198], [2.332, 8.11, 16.463], [0.021, 0.312, 14.178], [4.469, 9.922, 17.051], [6.046, 5.58, 18.902], [4.868, 5.812, 17.334], [8.13, 9.569, 15.718], [7.414, 0.192, 12.412], [3.778, 0.796, 13.692], [9.902, 4.649, 15.675], [2.214, 0.586, 19.057], [6.273, 0.629, 15.864], [7.293, 5.192, 13.586], [9.026, 9.587, 13.221], [8.648, 7.184, 12.292], [9.865, 1.684, 15.479], [3.429, 7.333, 20.45], [5.255, 5.498, 15.508], [7.364, 5.224, 15.85], [9.258, 3.339, 13.593]]}, "structure_after_r2SCAN": {"cell_angstrom": [10.5, 10.5, 30.0], "elements": "O Si O Si O O O Si Si Si Si O O O O O O O Si O O O O O O O O Si Si O O O Si Si Si Si O O O O O Si O Si Si O O Si O O O Si Si Si O O Si O O O O O O O O O O Si Si O O Si O O O Hf Hf O O O O Hf Hf O O Hf O O O Hf Hf O Hf O O O O O O Hf Hf Hf O Hf Hf O O O O O O O O O Hf Hf Hf O O O O Hf Hf O O O Hf O O Hf O Hf Hf O Hf O O O O Hf O O O O O Mg Sr O Sr O Mg Sr O Mg Sr Mg Sr O Mg O O O O O O O Mg Sr", "tags": "000111001000100001110011001000101100001100001110000111111100111110111110122111221122221221111121112222111211111111122221222222111121212122122222111111111111111111111111", "positions_angstrom": [[5.39, 8.342, 6.014], [2.246, 3.444, 6.098], [2.34, 6.485, 8.082], [2.157, 8.772, 11.79], [6.759, 5.676, 10.974], [5.545, 9.949, 12.83], [1.194, 2.421, 5.38], [0.856, 8.887, 6.596], [7.437, 4.407, 10.214], [4.861, 2.137, 6.712], [2.404, 6.354, 6.453], [0.125, 1.775, 7.706], [2.201, 0.267, 16.627], [1.341, 10.381, 6.159], [5.27, 7.155, 8.33], [6.27, 3.005, 6.724], [5.158, 4.375, 8.573], [3.627, 3.551, 10.451], [1.412, 1.31, 11.458], [6.065, 7.392, 12.763], [3.773, 2.955, 5.806], [7.704, 4.504, 8.608], [0.047, 1.335, 12.253], [3.466, 4.773, 12.872], [3.962, 6.274, 6.084], [1.108, 8.76, 8.194], [2.368, 8.05, 10.346], [6.443, 4.4, 7.577], [5.823, 9.786, 6.628], [7.312, 9.922, 6.039], [7.491, 0.114, 10.524], [1.628, 7.661, 5.858], [7.304, 6.413, 12.354], [6.669, 2.142, 14.744], [0.986, 2.712, 8.686], [5.941, 8.342, 9.185], [6.418, 5.698, 6.585], [5.719, 9.681, 8.256], [0.72, 8.254, 12.389], [1.908, 10.06, 14.221], [4.353, 1.982, 8.264], [0.433, 1.247, 6.202], [5.031, 0.62, 6.154], [8.786, 10.09, 6.592], [1.548, 9.571, 15.753], [5.161, 8.499, 10.576], [3.499, 8.298, 12.608], [1.553, 7.498, 9.096], [9.752, 8.802, 6.329], [9.444, 0.815, 5.74], [1.853, 4.984, 5.763], [2.71, 3.921, 11.766], [0.035, 5.041, 10.41], [5.084, 8.56, 12.185], [9.661, 9.123, 10.518], [2.384, 2.391, 12.3], [9.625, 8.557, 12.049], [2.226, 10.39, 11.544], [0.121, 3.906, 9.333], [8.699, 10.322, 8.207], [7.541, 8.212, 9.361], [6.32, 3.134, 10.353], [5.319, 2.783, 14.1], [0.346, 6.509, 9.786], [1.482, 1.792, 9.917], [2.088, 3.343, 7.697], [1.205, 4.634, 11.52], [8.353, 9.644, 9.645], [4.837, 3.103, 9.471], [8.982, 4.573, 10.951], [7.612, 1.65, 13.506], [5.295, 6.881, 6.728], [0.5, 3.037, 18.114], [7.777, 0.736, 24.172], [7.449, 9.486, 22.359], [4.872, 6.056, 20.117], [9.645, 3.222, 16.507], [0.504, 7.767, 20.615], [10.218, 0.74, 24.121], [4.92, 9.492, 22.163], [3.175, 9.519, 18.632], [2.101, 4.24, 18.712], [1.087, 4.235, 22.648], [2.526, 4.234, 24.174], [4.968, 7.74, 24.121], [8.923, 5.986, 23.748], [8.44, 4.863, 17.229], [7.777, 4.235, 24.176], [2.2, 2.485, 22.36], [10.031, 2.454, 19.929], [6.946, 7.874, 18.386], [3.63, 0.784, 20.307], [7.363, 4.08, 18.802], [6.095, 0.717, 20.579], [2.527, 0.734, 24.174], [0.851, 6.051, 18.577], [7.478, 7.566, 16.488], [0.802, 0.712, 20.047], [7.449, 2.487, 22.361], [3.672, 5.985, 23.749], [3.672, 9.484, 23.748], [6.337, 4.237, 22.649], [8.641, 7.002, 19.21], [10.064, 5.982, 20.104], [7.344, 0.767, 19.037], [2.199, 9.486, 22.359], [8.45, 9.549, 18.471], [6.087, 7.782, 20.439], [8.868, 4.209, 20.097], [0.893, 4.146, 20.471], [2.981, 5.607, 17.456], [3.604, 4.46, 20.077], [3.168, 2.556, 18.488], [10.455, 9.267, 15.617], [4.578, 2.52, 20.024], [1.086, 0.736, 22.648], [8.923, 2.486, 23.749], [10.218, 4.241, 24.118], [10.172, 2.493, 22.164], [8.834, 0.797, 20.353], [7.778, 7.735, 24.173], [1.087, 7.736, 22.646], [8.922, 9.485, 23.748], [2.527, 7.734, 24.172], [10.171, 9.495, 22.162], [10.171, 5.994, 22.162], [4.577, 9.512, 20.055], [0.663, 8.813, 18.319], [4.789, 7.669, 17.892], [2.389, 7.682, 18.36], [2.199, 5.984, 22.359], [10.113, 9.502, 19.847], [6.337, 7.736, 22.648], [6.076, 2.467, 18.628], [6.336, 0.735, 22.647], [6.12, 4.264, 20.548], [7.45, 5.985, 22.362], [10.218, 7.741, 24.119], [5.967, 9.804, 18.478], [3.672, 2.485, 23.75], [4.922, 2.491, 22.165], [4.967, 4.24, 24.121], [4.968, 0.737, 24.12], [4.921, 5.994, 22.164], [7.597, 3.29, 15.484], [5.296, 4.636, 13.64], [2.479, 5.799, 14.972], [8.591, 2.303, 18.279], [9.888, 6.995, 16.813], [2.298, 8.108, 16.188], [0.012, 0.276, 13.968], [4.508, 9.708, 16.58], [6.154, 5.7, 18.45], [4.814, 5.975, 17.048], [8.226, 9.936, 15.72], [7.358, 0.172, 12.378], [3.828, 0.951, 13.714], [10.616, 4.601, 15.409], [2.268, 0.766, 18.6], [6.225, 0.849, 15.655], [7.373, 5.282, 13.505], [8.986, 9.596, 13.115], [8.735, 7.174, 12.155], [9.866, 1.684, 15.272], [3.406, 7.459, 20.141], [5.19, 5.556, 15.298], [7.188, 5.382, 15.608], [9.347, 3.326, 13.328]]}, "run_times": ["melt and quench of 2 cells with the learned potential PET-MAD, 64 runs (168 atoms): 3,238 to 5,884 s each on 4 vCPUs (AMD EPYC, Intel Xeon).", "r²SCAN relaxation, 128 runs (168 atoms): 125 to 979 s each on 16 vCPUs (AMD EPYC, Intel Xeon).", "HSE06 single point, 4 runs (168 atoms): 448 to 914 s each on 16 vCPUs (AMD EPYC, Intel Xeon)."]}